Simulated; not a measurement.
{"step": "Ru(Me-amd)2(CO)2* + O* → Ru(Me-amd)2(CO)* + CO2*", "covered_by": "O*, 10 in the cell, or 5.9 a nm²", "abbreviations": {"Me-amd": "N,N'-dimethylacetamidinate, C4H9N2"}, "face": "Ru(10-15)", "about": "Part of a network of reactions for the thermal atomic layer deposition of Ru on itself. The slab was cut from the crystal at rev-vdW-DF2's lattice (a = 2.711, c = 4.276 Å), and is 7.2 Å thick, with its lowest 50% of atoms held. It has narrow (0001) terraces, between steps of both close-packed sorts. In rev-vdW-DF2's tests of this slab with Cl, CO and an adatom, a finer k-mesh than the energies' moved an energy of adsorption by up to 0.01 eV (0.6%), a wider cell (where the site was the same) by 0.01 eV (0.6%), and more held layers by 0.13 eV (7.0%), where the percentages are of those energies' mean size.", "method": "Plane-wave PAW DFT in our DFT code. rev-vdW-DF2 made the structures and vibrations, from starts that learned potentials proposed, and r²SCAN+rVV10, optB88-vdW and RPBE are single points on those structures. optB88-vdW is close kin to rev-vdW-DF2, so their agreement shows little. RPBE has no dispersion, so it binds large fragments too weakly, to the slab and to each other. A star marks what is adsorbed. Energies are electronic, with no zero-point energy unless they say so. PET-MAD ran with D3 dispersion. The slab is Ru100, with its lowest 50 atoms held, in a cell of 1.69 nm² by 25 Å, with a dipole correction. Its k-mesh is 2×2 shifted for structures and 2×2 shifted for energies, which are extrapolated from a Gaussian smearing of 0.2 eV. Each energy had a search for lower electronic states. rev-vdW-DF2's also tested for a magnet, and the other methods have spin only where it found one. In a bond or a structure the slab's atoms are marked (s) and the layer's (l), and z is from the slab's highest atom under the layer alone. Atoms count as bonded within 1.22 times the sum of their covalent radii plus 0.1 Å, and hollows of different stacking aren't told apart. Wavenumbers are with the slab held still, so by the reduced mass the stretch of a bond to one of its atoms is too low, by up to about half where that atom is much the lighter. The layer is held still too, so the stretch of a heavy atom's bond to one of its light atoms can be several times too low. The layer's copies are spectators, and whatever the equation names is added to them. Every structure has that same count, which stay whole on the slab but are arranged anew, and its energy is taken against the layer alone, as its own search arranged it, which needn't be the lowest way. What is added can squeeze the spectators into the rest of a small cell, which can cost more than on a wide face at this coverage. Only a metal atom that is added, bare or in a complex, may bond to spectators, and not if one of its ligands is their like. Any other bond to one counts as another species, and so as another step. Whether such a layer would form, or last at a process's temperature, isn't tested here. Each reactant and product is at its lowest found, in a cell of its own with the whole layer. But Ru(Me-amd)2(CO)2* was sought by landing the free molecule, so a lower form may lie behind a barrier. A path may pass through such a form, and the values still count from the given one.", "the_layer_alone_in_rev-vdW-DF2": {"copies_by_their_bonds": {"O to 3 Ru": 8, "O to 2 Ru": 2}}, "search": "The learned potential PET-MAD began 36 scans and 80 guesses with the bonds half made, and refined the lowest. DFT tried 2 of its lowest paths, and a lower one may exist. Moves between sites, of the spectators too, are taken to be faster than the step.", "known_errors": ["Against 15 barriers of small molecules on Ru, Rh, Ir and NiAl, derived from measurements (three are those of functionals that match molecular beams, one of them RPBE), the mean absolute error was 0.41 eV (46% of the mean size) in rev-vdW-DF2, 0.50 (55%) in r²SCAN+rVV10, 0.35 (39%) in optB88-vdW and 0.16 (18%) in RPBE. On average rev-vdW-DF2 put the 7 from the gas 0.56 eV (77%) too low, the 5 splittings on the surface 0.29 eV (31%) too low and the 3 recombinations 0.28 eV (22%) too high. In rev-vdW-DF2, 29 differences between them of over 0.2 eV (0.87 on average) were 58% off, and 86% had the right sign. So rev-vdW-DF2 missed our pass mark (0.2 eV and 25%, with differences under 50% off and 85% right in sign). RPBE met it. Trends between faces are barely tested. No measured case had a halogen, a precursor or a large ligand, or was on Mo or a silicide.", "In all 26 whole reactions that were checked against tabulated enthalpies (of metal halides, carbonyls and RuO₄), all four methods put the way from the gaseous precursor to the film too far uphill, by a mean 1.6 to 1.9 eV a molecule (47% to 57% of the mean size). Their spread doesn't show this error, and how it's shared among the steps is unknown.", "That check is of clean faces. Among spectators only two values were checked, water's binding among O on Ru and CO's barrier to burning among O on Rh (with 0.44 of a layer, against the measured 0.5), and the mean absolute error was 0.18 eV (20% of the mean size) in rev-vdW-DF2, 0.33 (37%) in r²SCAN+rVV10, 0.18 (21%) in optB88-vdW and 0.27 (30%) in RPBE. These are too few for a pass.", "A lower arrangement may exist. A fragment that is no step's reactant has seldom had such a start.", "Of 161 random states and tops on covered faces, a search twice as long from another seed found one lower by over 0.1 eV for 29 (18%), by 1.12 eV at most, and only a higher one for 25. It found one for 1 of the 2 that had none.", "In 14 random cases with no spin in the narrower cells, VASP's r²SCAN+rVV10 gave the saddles' heights over their two ends within 0.008 eV of this program's on average (1.0% of their mean size), and 0.04 eV at worst."], "outcome": "The top is a saddle that was converged on DFT's forces, with a negative curvature along its mode. DFT relaxations from its two sides gave the structures before and after it. Those could stop at 0.05 eV/Å, so either may be a shelf and no true minimum. It's the highest point of a path of several stages, not all of which DFT followed.", "top_above_the_reactants_eV": {"covered": {"rev-vdW-DF2": 1.63, "r²SCAN+rVV10": 1.7, "optB88-vdW": 1.64, "RPBE": 1.68, "range": "0.07 eV, 4% of their mean size (0.07 eV without RPBE)"}}, "rates": {"about": "By transition-state theory, at kT/h over the highest in free energy of the top and the two sides, with no tunnelling, diffusion or count of equivalent paths. Where two fragments meet, a constant is per site, and is to be multiplied by both coverages. The adsorbate's atoms vibrate harmonically on a rigid slab, with imaginary modes and those under 50 cm⁻¹ raised to that, which understates the entropy of what is loosely bound. They leave out the layer's own vibrations and the entropy of its arrangements. The products apart have no energy here, so no rise to them is counted.", "°C": [200, 300, 400], "forward": {"rev-vdW-DF2_zero_point_change_to_the_top_eV": 0.0, "rev-vdW-DF2_prefactor_over_the_top_at_300_°C_per_s": "2.8e+12", "log10_rate_constant_per_s": {"rev-vdW-DF2": [-4.9, -1.9, 0.3], "r²SCAN+rVV10": [-5.7, -2.5, -0.3], "optB88-vdW": [-5.0, -1.9, 0.2], "RPBE": [-5.4, -2.3, -0.1], "range": [0.8, 0.6, 0.6], "range_without_RPBE": [0.8, 0.6, 0.6]}}}, "in_rev-vdW-DF2": {"apart": {"Ru(Me-amd)2(CO)2*": "Ru to 2 Ru; N to 1 Ru (×4); C to 1 Ru (×2)", "O*": "O to 3 Ru"}, "along_the_path": {"before": {"eV_against_the_top_on_the_structures_mesh": -0.5, "parting_Ru1–C32_Å": 1.99, "forming_C32–O36_Å": 2.97, "bonded": "Ru to 1 Ru; N to 1 Ru (×4); C to 2 Ru (×2); O to 1 Ru (×2)"}, "top": {"eV_against_the_top_on_the_structures_mesh": 0.0, "parting_Ru1–C32_Å": 2.04, "forming_C32–O36_Å": 1.92, "bonded": "Ru to 1 Ru; N to 1 Ru (×4); C to 1 Ru; C to 2 Ru; O to 1 Ru (×2)"}, "after": {"eV_against_the_top_on_the_structures_mesh": -0.89, "parting_Ru1–C32_Å": 2.19, "forming_C32–O36_Å": 1.31, "bonded": "Ru to 1 Ru; N to 1 Ru (×4); C to 1 Ru; C to 2 Ru; O to 1 Ru (×2)"}}, "at_the_top": {"bonds_to_the_slab_Å": {"Ru1–Ru(s)": [2.8], "N6–Ru(s)": [2.06], "C7–Ru(s)": [2.25], "N12–Ru(s)": [2.08], "N21–Ru(s)": [2.23], "N27–Ru(s)": [2.02], "C32–Ru(s)": [2.11, 2.45], "O33–Ru(s)": [2.12], "O36–Ru(s)": [1.81]}, "own_bonds_Å": {"Ru1–N6": 2.13, "C2–N6": 1.47, "N6–C7": 1.41, "C7–C8": 1.5, "Ru1–N12": 2.17, "C7–N12": 1.43, "N12–C13": 1.47, "Ru1–N21": 2.34, "C17–N21": 1.48, "N21–C22": 1.4, "C22–C23": 1.5, "C22–N27": 1.31, "N27–C28": 1.47, "Ru1–C32": 2.04, "C32–O33": 1.25, "Ru1–C34": 1.84, "C34–O35": 1.16}, "bader_charge_e": -1.09, "bader_charges_e": {"Ru1": 0.89, "C2": 0.3, "N6": -0.98, "C7": 0.57, "C8": 0.03, "N12": -0.99, "C13": 0.33, "C17": 0.3, "N21": -1.0, "C22": 0.96, "C23": 0.02, "N27": -1.12, "C28": 0.31, "C32": 0.67, "O33": -1.1, "C34": 0.91, "O35": -1.11, "O36": -0.73}, "work_function_eV": {"the_layer_alone": 5.87, "with_it": 4.37}, "wavenumbers_cm-1": "447i 57 69 74 87 98 115 121 128 142 154 174 180 185 193 201 209 223 228 247 249 259 272 277 282 302 323 344 347 367 383 384 396 405 444 459 484 494 514 523 525 529 547 558 567 610 632 655 732 793 886 947 996 1007 1009 1011 1067 1080 1082 1086 1095 1097 1102 1104 1122 1138 1222 1251 1289 1349 1358 1378 1385 1388 1389 1404 1404 1409 1414 1424 1427 1430 1433 1437 1438 1448 1459 1478 1538 1939 2922 2923 2923 2930 2939 2942 2984 2988 3009 3011 3019 3020 3026 3042 3060 3067 3071 3082", "to_the_nearest_spectators_Å": ["H9–O(l) 2.22", "C13–O(l) 2.71", "C17–O(l) 2.86"], "structure_Å": "Ru1 0.00 0.00 1.38; C2 -0.07 3.01 2.54; H3 -0.25 2.57 3.53; H4 -1.02 3.29 2.09; H5 0.56 3.91 2.65; N6 0.61 2.03 1.68; C7 1.96 1.74 1.90; C8 2.86 2.55 2.79; H9 2.70 3.63 2.62; H10 3.91 2.34 2.56; H11 2.68 2.32 3.85; N12 2.10 0.32 1.84; C13 2.92 -0.29 2.89; H14 3.15 -1.33 2.64; H15 3.88 0.23 3.00; H16 2.37 -0.25 3.85; C17 1.18 -2.78 1.84; H18 1.23 -3.88 1.88; H19 1.40 -2.38 2.83; H20 1.94 -2.43 1.13; N21 -0.14 -2.34 1.36; C22 -1.16 -2.75 2.23; C23 -0.86 -3.12 3.66; H24 -1.73 -2.95 4.30; H25 -0.02 -2.57 4.08; H26 -0.61 -4.20 3.70; N27 -2.38 -2.90 1.78; C28 -3.50 -3.24 2.66; H29 -4.40 -3.37 2.04; H30 -3.32 -4.19 3.19; H31 -3.70 -2.42 3.37; C32 -1.86 0.69 0.93; O33 -2.29 1.85 1.09; C34 -0.62 -0.06 3.11; O35 -1.05 -0.03 4.19; O36 -3.38 -0.27 1.60; Ru(s) -1.66 -0.49 -0.81; Ru(s) 1.47 2.68 -0.08; Ru(s) 2.83 0.41 -0.11; Ru(s) -0.48 -2.86 -0.78; Ru(s) -3.00 -2.81 -0.14; Ru(s) -3.06 1.84 -0.88; Ru(s) -4.33 -0.43 0.06; O(l) 1.82 4.46 0.76; O(l) 4.56 -0.17 0.73; O(l) 2.41 -4.41 -0.17"}}, "notes": ["Ru(Me-amd)2(CO)2* is bound differently on the clean face (Ru to 2 Ru; N to 1 Ru (×3); C to 1 Ru (×3); N to 2 Ru; O to 1 Ru), so the two faces' values are of unlike states.", "Some of the clean face's values are from a cell of another width.", "The clean face's top is no saddle."], "doubts": ["Some of these results are doubtful; see the notes after them."], "notes_on_the_results": {"doubts": ["In rev-vdW-DF2 1 of 4 starts of Ru(Me-amd)2(CO)2* on the clean face didn't stay as they were. The lowest of those became Ru(Me-amd)(CO)2* + Me-amd*, 0.19 eV below the given state, which may be short-lived.", "Past the top the new bond has formed, but the products are still joined. DFT didn't follow the rest of the way, so the barrier may be too low."]}, "run_times": ["a search for a fragment's layers with the learned potential PET-MAD (140 atoms): 4,876 s on 16 vCPUs (AMD EPYC).", "anneals by molecular dynamics, and relaxations with a learned potential, and not DFT (110 atoms): 48 s on one shared H100.", "relaxations with a learned potential, and not DFT (110 atoms): 1 s on one shared H100.", "rev-vdW-DF2 relaxation of a slab in our DFT code, 5 runs (110 atoms): 116 to 188 s each on 16 vCPUs (AMD EPYC, Intel Xeon).", "rev-vdW-DF2 single point on a slab in our DFT code, with a search for lower electronic states, 4 runs (110 to 146 atoms): 81 to 1,042 s each on 16 vCPUs (AMD EPYC).", "a search for a fragment's poses with the learned potential PET-MAD (135 atoms): 2,408 s on 16 vCPUs (AMD EPYC).", "a search for a step's saddles with the learned potential PET-MAD, 2 runs (136 to 146 atoms): 5,010 to 8,036 s each on 16 vCPUs (AMD EPYC, Intel Xeon).", "a search for a fragment's poses among spectators with the learned potential PET-MAD (145 atoms): 2,497 s on 16 vCPUs (AMD EPYC).", "rev-vdW-DF2 search for a saddle and its ends in our DFT code, with the learned potential PET-MAD choosing the steps (146 atoms): 1,616 s on 16 vCPUs (AMD EPYC).", "r²SCAN+rVV10 single point on a slab in our DFT code, with a search for lower electronic states, 2 runs (110 to 146 atoms): 335 to 407 s each on 16 vCPUs (AMD EPYC).", "optB88-vdW single point on a slab in our DFT code, with a search for lower electronic states, 2 runs (110 to 146 atoms): 90 to 96 s each on 16 vCPUs (AMD EPYC).", "RPBE single point on a slab in our DFT code, with a search for lower electronic states, 2 runs (110 to 146 atoms): 61 to 82 s each on 16 vCPUs (AMD EPYC).", "rev-vdW-DF2 force constants of an adsorbate by finite differences in our DFT code, 6 runs (146 atoms): 1,474 to 3,085 s each on 16 vCPUs (AMD EPYC, Intel Xeon)."]}